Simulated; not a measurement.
{"formula": "Sr4Hf3SnO12", "space_group": "P-1", "property": "band gap under pressure", "method": {"name": "r²SCAN, from cells of slightly less and more volume with the shape and atoms relaxed, at 0 K", "program": "dft", "known_error": "In our tests of r²SCAN on nine mostly stiff crystals without moments, the gap's dE/d ln V was on average 1.0 eV from the measured one and its dE/dP 7 meV per GPa, though a soft crystal's error per GPa can be many times that."}, "notes": ["The slopes leave out spin–orbit coupling, which can change them.", "The remaining notes are on the crystal's structure and ground state.", "The gap in r²SCAN is typically 20 to 30% too narrow, by our tests."], "caution": "Some of these results are doubtful; see the notes after them.", "structure": {"cell": {"a": 5.757, "b": 5.779, "c": 8.146, "alpha": 90.03, "beta": 90.02, "gamma": 90.03}, "sites": [["Sr", "2i", 0.0061, 0.5249, 0.2511], ["Sr", "2i", 0.4955, 0.0256, 0.2514], ["Hf", "1a", 0, 0, 0], ["Hf", "1b", 0, 0, 0.5], ["Hf", "1e", 0.5, 0.5, 0], ["Sn", "1h", 0.5, 0.5, 0.5], ["O", "2i", 0.0668, 0.0145, 0.7498], ["O", "2i", 0.215, 0.285, 0.035], ["O", "2i", 0.2227, 0.2787, 0.4638], ["O", "2i", 0.2792, 0.7775, 0.4647], ["O", "2i", 0.2851, 0.7848, 0.0346], ["O", "2i", 0.4323, 0.5134, 0.749]], "relaxed_in": "r²SCAN", "starting_structure": "a guess, made by putting other elements into another crystal's structure, and relaxing or resizing it with learned potentials"}, "values": {"gap_slope_with_pressure_meV_per_GPa": null, "gap_slope_with_log_volume_eV": null, "least_direct_gap_slope_with_log_volume_eV": null, "hydrostatic_bulk_modulus_GPa": 167}, "ground_state": {"method": "r²SCAN", "program": "dft", "energy_above_hull_meV_per_atom": 0, "band_gap_eV": 4.94, "band_gap_with_spin_orbit_eV": 4.93, "magnetic_order": "none"}, "notes_on_the_results": {"notes": ["With 2% less and more volume (steps of 0.02 in ln V), and the shape and atoms relaxed, the pressure changes by +3.47 and −3.19 GPa, which is a bulk modulus of 167 GPa. Each 1% of volume changes a by 0.32%, b by 0.35% and c by 0.33%, and the angles too.", "The r²SCAN gap changes by +172 meV when squeezed and by −209 meV when stretched. Those make no single slope. The squeezed side alone gives a dE/d ln V of −8.58 eV and the stretched side −10.43, and neither counts as a result.", "The least direct gap is given no slope, since the cell folds the bands of a smaller one."]}, "run_times": {"this_property": ["r²SCAN relaxation in a fixed cell, 11 runs (20 atoms, 150 k-points): from 24 s (3 steps) to 48 s (5 steps) on 16 vCPUs (AMD EPYC), summing to 6.1 min.", "r²SCAN single point with band energies, 3 runs (20 atoms, 36 k-points, bands at 37 k-points): 10 to 12 s each on 16 vCPUs (AMD EPYC), summing to 33 s.", "Together these used 1.8 vCPU-hours."]}}